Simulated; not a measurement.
{"material": "amorphous Ge₄₄As₂₄Se₃₂", "nominal_atomic_percent": {"As": 24.0, "Ge": 44.0, "Se": 32.0}, "how_its_cells_were_made": "A learned potential (a NEP) cooled 6 melts of about 100 atoms (starting temperature 1200 K) at 0.7 K/ps, under 0.3 GPa, and another, PET-MAD, annealed them. VASP, in r²SCAN+rVV10 without spin, then relaxed each glass's atoms and volume at 0 K. The melts were cooled under a load, which was chosen to bring six trial glasses near their measured densities. So fast a quench leaves more disorder than a real glass has, and the composition may really crystallise or unmix.", "cell": "Number 3 of 6. One cell's values scatter about the glass's.", "atoms_in_the_cell": {"As": 24, "Ge": 44, "Se": 32}, "structure": {"method": "A learned potential's quench, last relaxed in r²SCAN+rVV10 by our DFT code.", "cubic_cell_side_angstrom": 13.693, "positions_angstrom": {"As": [[11.83, 2.84, 12.75], [10.04, 5.64, 5.35], [7.22, 8.82, 5.49], [0.93, 8.69, 4.92], [1.22, 10.72, 11.56], [7.22, 12.03, 7.72], [3.34, 8.79, 5.45], [8.65, 5.38, 7.41], [9.79, 2.3, 7.28], [10.75, 10.91, 7.06], [1.65, 12.37, 1.66], [10.03, 0.42, 5.77], [1.23, 7.87, 8.9], [13.05, 1.81, 10.83], [12.06, 12.84, 13.2], [13.3, 9.18, 1.18], [3.85, 3.15, 2.69], [0.61, 5.45, 1.69], [0.31, 1.43, 2.63], [1.95, 9.95, 1.63], [10.31, 2.1, 3.93], [7.64, 3.26, 6.49], [12.55, 5.33, 3.44], [5.03, 4.74, 12.68]], "Ge": [[7.47, 12.31, 11.26], [0.27, 5.94, 7.67], [7.5, 4.73, 2.08], [6.72, 6.77, 6.79], [5.04, 4.92, 1.46], [5.67, 0.53, 10.98], [10.62, 10.84, 4.59], [1.43, 0.95, 11.89], [11.71, 11.1, 1.26], [8.48, 10.01, 7.27], [9.53, 10.22, 0.19], [3.26, 0.17, 10.42], [12.98, 9.0, 12.43], [3.47, 8.06, 7.89], [4.56, 9.94, 9.16], [1.66, 3.21, 1.61], [6.52, 8.28, 12.56], [7.82, 13.01, 5.51], [8.62, 1.53, 9.33], [0.15, 3.96, 9.98], [12.32, 1.19, 0.84], [5.87, 2.39, 12.7], [3.89, 13.6, 7.11], [9.05, 7.6, 4.34], [12.71, 2.92, 4.09], [2.74, 11.56, 9.73], [12.89, 4.98, 13.42], [0.33, 9.37, 7.24], [8.58, 3.97, 4.28], [3.0, 9.97, 13.09], [6.71, 9.86, 10.57], [0.77, 12.63, 13.06], [4.02, 12.9, 1.37], [7.24, 5.78, 12.37], [12.37, 7.18, 10.85], [9.31, 3.47, 10.8], [9.05, 4.52, 0.11], [5.87, 0.19, 4.29], [3.92, 6.67, 4.36], [4.95, 1.53, 1.18], [1.08, 11.63, 7.86], [13.18, 0.03, 6.04], [7.27, 9.28, 1.15], [0.41, 6.27, 5.19]], "Se": [[7.33, 4.78, 10.19], [2.75, 1.49, 8.56], [11.26, 6.7, 13.12], [2.42, 2.74, 13.06], [2.38, 4.96, 4.99], [6.26, 1.5, 8.88], [13.54, 2.51, 6.24], [4.09, 7.07, 2.01], [12.03, 4.95, 8.78], [10.79, 9.95, 11.8], [0.7, 5.68, 11.66], [1.89, 4.33, 8.41], [4.91, 11.9, 3.34], [5.9, 5.5, 4.91], [10.14, 1.05, 1.85], [11.73, 8.8, 7.57], [6.94, 1.3, 2.5], [8.44, 11.42, 3.8], [4.73, 11.62, 13.15], [4.06, 8.02, 12.23], [8.27, 12.31, 13.54], [8.28, 2.32, 12.88], [8.37, 8.71, 9.27], [11.06, 8.71, 3.68], [4.98, 6.3, 8.39], [4.37, 1.59, 5.4], [5.27, 10.77, 6.99], [9.4, 13.03, 9.97], [1.87, 12.59, 5.81], [13.05, 13.12, 8.49], [12.29, 12.07, 3.43], [8.38, 7.05, 2.07]]}}, "density": {"method": "The volume that VASP's r²SCAN+rVV10 gave after the learned potential's quench.", "known_error": "It was about 4% under the measured density in 32 chalcogenide glasses and films.", "g_per_cm3": 4.86}, "thermal_conductivity": {"method": "Calculated by the harmonic theory of Allen and Feldman, in r²SCAN+rVV10 without spin, by our plane-wave PAW DFT code. That relaxed the cell's atoms again at its volume, to 0.003 eV/Å, and found its force constants by perturbation theory, at 300 eV and Γ. They were interpolated to 4×4×4 wavevectors, with the long-ranged forces of the Born charges. A mode's diffusivity sums its couplings to the others by the heat flux, and we gave that sum's delta function a Gaussian's standard deviation of 0.49 meV, which is four spacings of the lower half of the modes. The modes have Bose–Einstein statistics, and the structure is frozen at every temperature. Anharmonicity, the long free paths of sound waves, any electrons' heat and a film's interfaces are left out.", "known_error": "It usually reads low, and it failed its check on changes. For about 35 chalcogenide glasses and films at room temperature, it gave a median of about 0.75 of the measured value, and 0.6 to 1.15 for eight in ten. Most bulk selenides read about 0.7, as did Ge₂Sb₂Te₅, the best-measured film, while one laboratory's films and two Te-rich glasses mostly read high. It followed the changes among bulk Ge–Ga–Se glasses, but among like tellurides it did worse than assuming none. Other temperatures are unchecked, and many such glasses soften or crystallise below 600 K.", "at_300_k_w_per_m_k": 0.216, "along_x_y_and_z_at_300_k_w_per_m_k": [0.203, 0.23, 0.214], "by_temperature_w_per_m_k": {"100 K": 0.188, "150 K": 0.203, "200 K": 0.21, "250 K": 0.214, "300 K": 0.216, "400 K": 0.218, "500 K": 0.219, "600 K": 0.219}}, "dielectric_response": {"method": "Perturbation theory in r²SCAN+rVV10 by our DFT code, on one shifted k-point, with the ions' part from the harmonic modes at Γ. One soft mode can dominate that part in a cell.", "known_error": "These weren't checked against measurements, and defect levels in a quenched cell's gap can inflate them. In 99 chalcogenide cells the electronic constant was a median 6% above that of a method in VASP, and the static one 9%. In this cell, the program warned that the k-points may be too few for this response.", "electronic_dielectric_constant": 11.9, "static_dielectric_constant": 18.6, "mean_born_charges_e": {"As": -0.47, "Ge": 1.62, "Se": -1.88}}, "run_times": ["r²SCAN+rVV10 relaxation, perturbation theory with a field and Allen–Feldman sums in our DFT code (100 atoms): 1,251 s on 16 vCPUs (AMD EPYC)."]}